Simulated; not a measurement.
{"formula": "La2Ni2I", "space_group": "P-6m2", "property": "optical response and colour of a metal", "method": {"name": "r²SCAN+rVV10", "program": "dft", "known_error": "In our tests on 21 metals, its reflectance near 633 nm missed the measured one by 4 percentage points in the median, but by 19 to 28 in copper, TiN and AuAl₂, and in an earlier test by 38 in VN."}, "notes": ["The spectrum is that of independent particles, without local fields or spin–orbit coupling. The free electrons' damping isn't calculated, but taken as 0.1 eV. The transitions between bands are smeared by 0.1 eV, and their lifetimes, which would smooth peaks and dips, are left out.", "A reflectance is a flat surface's at normal incidence, and the colour is that of its mirror reflection in daylight. They and ε are means over polarisations. The film is free-standing and has that mean ε, and the sunlight is AM1.5G. The sphere is far smaller than the wavelength, and a value for a range is a mean over photon energy.", "r²SCAN+rVV10 misplaces the f levels of La, so the transitions from or to them are unreliable.", "The lowest plasmon is taken as the first energy at which ε₁ rises through zero with an ε₂ under 2, or under 5 if that zero is sharp. The strongest peak of energy loss can lie far higher. Over 8 eV ε₁ often grazes zero, so the plasmon can be many eV wide, and another zero could have counted. Its energy hasn't been tested against measurement."], "values": {"unscreened_plasma_energy_of_free_electrons_eV": 2.47, "least_unscreened_plasma_energy_over_polarisations_eV": 1.45, "polarisation_of_plasmon_and_onset": "across c", "lowest_plasmon_eV": 8.04, "interband_onset_eV": null, "reflectance_percent": {"450 nm": 43, "550 nm": 41, "633 nm": 42, "650 nm": 43}, "permittivity_at_633_nm": {"ε1": 2.4, "ε2": 11}, "interband_ε2": {"0.5 eV": 27, "0.75 eV": 12, "1 eV": 23, "1.25 eV": 31, "1.5 eV": 15, "2 eV": 11, "3 eV": 11, "5 eV": 6.3}, "colour_CIELAB": {"L*": 71, "a*": 1, "b*": -1, "C*": 2}, "sunlight_absorbed_by_an_opaque_piece_percent": 52, "daylight_through_a_10_nm_film_percent": 38, "width_of_hyperbolic_range_eV": 0.0, "absorption_of_a_small_sphere_in_water_um2_per_um3": {"400 to 700 nm": 18, "700 to 1350 nm": 6.6}, "mean_interband_ε2_from_800_to_2500_nm": 21}, "structure": {"cell": {"a": 4.097, "c": 8.808}, "sites": [["La", "2g", 0, 0, 0.209], ["Ni", "1c", "1/3", "2/3", 0], ["Ni", "1e", "2/3", "1/3", 0], ["I", "1d", "1/3", "2/3", 0.5]], "relaxed_in": "r²SCAN+rVV10", "starting_structure": "a calculated one from the Materials Project"}, "ground_state": {"method": "r²SCAN+rVV10", "program": "dft", "energy_above_hull_meV_per_atom": 0, "magnetic_order": "none"}, "notes_on_the_results": {"notes": ["The free electrons' plasma energy is 2.47 eV (2.8 across c and 1.5 along c). The plasmon is given for light polarised across c, where the crystal conducts best. That polarisation's ε₁ first rises through zero at 0.74 eV, but with an ε₂ of 17 that is too damped to count as a plasmon. The lowest zero that is sharp, or has little loss, is the plasmon at 8.04 eV. By axis, the lowest plasmons are: none under 8 eV (a zero at 0.74 eV is too damped) across c and 6.87 eV (a zero at 0.19 eV is too damped) along c.", "Up to 8 eV, the mean ε₂ of the transitions between bands has local peaks of 34 at 1.2 eV and 6.4 at 4.8 eV. For light polarised across c, the ε₂ of the transitions between bands is already over 1 at 0.3 eV, the lowest energy that is looked at, so no onset is given. A clear window, in which it stays under 1 just above the plasmon, is looked for only where the plasmon lies under 5 eV.", "At 633 nm, by axis, ε is −1.0 + 12i across c and 9.1 + 7.3i along c. Depending on the polarisation, it reflects 47% across c and 33% along c, a contrast of 15 points by the unrounded values.", "Between 0.5 and 5 eV, a small sphere of it in water absorbs with its most prominent peak at 4.00 eV, where its cross-section for each volume is 66 μm² per μm³ and ε is −1.7 + 4.9i for the polarisation that absorbs most. The sphere's plasmon needs ε₁ near −3.5 and a small ε₂.", "From 1.23 eV to 2.11 eV, ε₁ is negative for one polarisation and positive for another, and that is the widest of several such stretches. But to count as hyperbolic it has to be larger in size than ε₂ in both, and no such range is 0.05 eV wide. Within that stretch it comes nearest at 1.54 eV, where ε is −5.9 + 16i across c and 4.0 + 11i along c."]}, "run_times": {"this_property": ["r²SCAN+rVV10 single point with independent-particle optics (5 atoms, 605 k-points, 70 empty bands): 11 min on 4 vCPUs (AMD EPYC)."]}}